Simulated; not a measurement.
{"formula": "Li3AlN2", "space_group": "Ia-3", "property": "elastic stiffness", "method": {"name": "r²SCAN, from the stresses under strains of about 1% with the atoms relaxed, at 0 K", "program": "dft", "known_error": "In our tests of r²SCAN on semiconductors and insulators without moments, the bulk modulus was typically 6% from the measured one (167 crystals), and the shear modulus 4%, mostly too high (57)."}, "notes": ["The constants are the independent ones, in Voigt's notation.", "The first three moduli are a polycrystal's, as Hill's means of Reuss's and Voigt's bounds, and they give the sound speeds and the Debye temperature. The hydrostatic bulk modulus is a single crystal's, in the limit of zero pressure. The minimum conductivity is Cahill's estimate of what vibrations alone would carry in the same solid fully disordered, at high temperature, and isn't the crystal's.", "An elastically stable crystal can still have unstable vibrations.", "The remaining notes are on the crystal's structure and ground state.", "The gap in r²SCAN is typically 20 to 30% too narrow, by our tests."], "values": {"bulk_modulus_GPa": 112, "shear_modulus_GPa": 110, "young_modulus_GPa": 248, "poisson_ratio": 0.13, "elastically_stable": true, "elastic_constants_GPa": {"C11": 291, "C12": 22.9, "C44": 96.2}, "density_g_per_cm3": 2.41, "hydrostatic_bulk_modulus_GPa": 112, "bulk_modulus_bounds_GPa": [112, 112], "shear_modulus_bounds_GPa": [108, 111], "universal_anisotropy_index": 0.14, "bulk_over_shear_modulus": 1.02, "young_moduli_along_x_y_z_GPa": [287, 287, 287], "linear_compressibilities_along_x_y_z_per_TPa": [2.97, 2.97, 2.97], "longitudinal_sound_speed_km_per_s": 10.4, "transverse_sound_speed_km_per_s": 6.76, "mean_sound_speed_km_per_s": 7.41, "debye_temperature_K": 1071, "minimum_lattice_thermal_conductivity_W_per_m_K": 3.1}, "measured": ["Measured: density 2.33 g/cm³ (cubic, experimental).", "Measured: density 2.33 g/cm³ (antifluorite type)."], "structure": {"cell": {"a": 9.425}, "sites": [["Li", "48e", 0.1112, 0.1515, 0.3757], ["Al", "16c", 0.1154, 0.1154, 0.1154], ["N", "8a", 0, 0, 0], ["N", "24d", 0.217, 0, 0.25]], "relaxed_in": "r²SCAN", "starting_structure": "a measured one from the Crystallography Open Database"}, "ground_state": {"method": "r²SCAN", "program": "dft", "energy_above_hull_meV_per_atom": 0, "magnetic_order": "none"}, "run_times": {"this_property": ["r²SCAN relaxation in a fixed cell for the elastic constants, 2 runs (48 atoms, 4×4×4 k-mesh, 4 steps): 22 to 25 s each on 16 vCPUs (AMD EPYC)."]}}